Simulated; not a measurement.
{"subject": "A step of wet etching: the Hf–N bond of Hf(OH)₃–NHHf(OH)₃, attacked in water by HF, with 3 further water molecules", "context": "The cluster is a free molecule that stands for one site of the oxidised surface of a nitride of Hf, with no lattice to hold it. A metal starts with at most four neighbours here, fewer than it has in many solids, and so may react far more easily than its film. Its levels include its uptake of water, which is taken to be fast, so they aren't like for like with a nonmetal's. It can take up only the case's own few waters, which it shares with any second metal, so it may still have too few. The etchant is met in dilute HF. Clusters and etchants are crossed systematically, so this needn't be a workable etch, and one step's rate isn't a film's etch rate.", "cluster_smiles": "[OH][Hf]([OH])([OH])[NH:2][Hf:1]([OH])([OH])[OH]", "etchant_smiles": "[FH:3]", "numbered_atoms": "1 is the centre, 2 leaves it, and 3 or an atom like it attacks. Protons on N, O, S and halogens are free to move, so the names are of the starting forms.", "total_charge": 0, "method": {"search": "A learned potential (OrbMol-v2), with a correction for the solvent that we fitted to DFT, searched at random for the complexes, intermediates and saddles, with protons passing directly or by way of the other molecules. It kept only paths on which the named etchant breaks the named bond, though a water may bind the centre too, and which leave the cluster's other bonds whole. So an attack by another of the molecules, on another bond or on a capping group may be faster. It also left out structures with a further bridge to a metal, which can be much lower. Most of that search ran on a quicker network that we taught to copy the potential, which then refined the lowest. A second search tried more of the waters on each metal, and other ways of sharing them and their protons, at the minima and saddles of the likelier paths, and a third did so again at those that then seemed to decide the barrier. DFT converged those that seemed clearly lower, and ωB97M-V chose among them. B3LYP-D4 binds each of a metal's ligands about 10 kJ/mol more weakly than ωB97M-V. That, and its liking for H₃O⁺, were then allowed for in choosing those forms, the paths and the side wells. All structures are closed shells, so no path by way of radicals, or of the solid's own electrons and holes, was searched.", "structures_and_vibrations": "B3LYP-D4 in PySCF, in a C-PCM continuum of water with SMD's radii (but at least 2 Å for metals), then converged the lowest candidates, followed each saddle downhill to both its ends by relaxations in short steps, and gave the vibrations, by differences of its forces. Its basis is def2-SVP on H to F, and def2-TZVP on heavier atoms without the main groups' f functions, with diffuse functions on N, chalcogens and halogens. Every structure, vibration and energy here is from DFT or beyond. ", "energies": "Final energies are single points by PySCF, in the def2-TZVPD basis with density fitting, in SMD's continuum of water at 25 °C, with SMD18's radii for Br and I and at least 2 Å for each metal. Elements past Kr have def2's scalar-relativistic core potentials, and there is no other relativity, no spin–orbit coupling and no counterpoise correction. The second continuum is C-PCM, with 1.2 times the van der Waals radii (1.32 Å for H, and at least 2.4 Å for metals) and no surface tensions. The values in a vacuum are on the same structures. There most ions with two or more negative charges don't bind their last electrons, which only the basis holds in. CCSD(T) is a composite estimate of its basis limit in a vacuum, with ωB97M-V's solvation energy added: Hartree–Fock in quadruple zeta, MP2's correlation extrapolated from triple and quadruple zeta (both by PySCF), and Psi4's DLPNO-CCSD(T) less its local MP2 in triple zeta, with its normal cut-offs, but for a tight one on pairs and looser ones on triples. The bases are jun-cc-pV(n+d)Z for H, B to F and Al to Cl, cc-pwCVnZ for the d block, and aug-cc-pwCVnZ less its highest diffuse shell for the heavier p block, with core potentials from Cu on. The d block's outer cores and the heavier p block's d shells are correlated, and other cores are frozen. On 14 small reactions of ours, the local approximation was 0.014 eV (0.6% of their mean size) from canonical CCSD(T) on average, and at most 0.04 eV (3%), and bound every complex a little too weakly.", "charges_and_bond_orders": "Charges, Wiberg's bond orders (both in intrinsic atomic orbitals) and frontier levels are ωB97M-V's in SMD. Atoms are numbered by their lines in that point's own structure, and angles are in degrees.", "free_energies": "A free energy adds to each method's energy the zero-point and thermal terms of a rigid rotor and harmonic oscillator, with Grimme's free-rotor entropy for soft modes, at 1 mol/L. Each state is the lowest arrangement that was found for it, with no symmetry number or entropy of conformers, so values are for one bond. Changes of conformer and of hydrogen bonds, the moves of protons away from an intermediate's centre or within the reactants' and products' complexes, and a metal's uptake of water are all taken to be fast.", "barriers_and_rates": "The barrier is the largest rise in free energy along the path, from the separate reactants, their complex, or any intermediate that is reached before that rise's top. B3LYP-D4, with estimated thermal terms, judges which minima off the path are so reached. But where such a minimum seemed deep enough to raise the barrier, and its way in lay within about 30 kJ/mol of that top, ωB97M-V at 25 °C settles it for all methods. Every method's barrier is along the path that is lowest by ωB97M-V, which needn't be its own lowest. Rates are Eyring's, with no tunnelling or recrossing. The continuum is that of pure water at 25 °C at every temperature, which is a rough stand-in for a hot or concentrated bath, and its own entropy is counted in the energy. Bringing molecules together costs a gas's entropy here, so a barrier from the separate reactants probably grows too fast with temperature, by roughly 15 kJ/mol in 100 K, and these rates give no reliable activation energy."}, "known_errors": "These calculations missed their check against measurements, in every method. On 31 measured rates of molecules in water, ωB97M-V's barriers are 13 kJ/mol (17%) off on average, which is over a hundredfold in rate. It orders 49 of 53 clearly different pairs of molecules' rates rightly, but its differences are about as far off as the measured ones are large. Against 19 etch rates of Si, Ge and their compounds, each taken as one site's barrier, it's 27 kJ/mol (30%) off, and orders only 16 of 21 clear pairs rightly, so it doesn't predict selectivities. Its 22 activation energies are 30 kJ/mol (51%) too low on average. No molecule tested an oxidation, fluoride's attack on Si, or any bond of Si or Ge but Si–O, and nothing tested HfO₂, ZrO₂, a low-k film or any III–V compound but AlN. For metals, ωB97M-V's barriers are 15 kJ/mol (29%) too low on average for eight exchanges on dissolved Al and Ga. Against nine etch rates of metals' oxides they are 44 (54%) too low, and order only 8 of 14 clear pairs rightly. In our own tests, three new searches in place of the one, with an earlier and less thorough way of following them up, moved 102 barriers by 4 kJ/mol (6%) on average, 13 of them by over 10, and by at most 26. Converging and vibrating the structures again in a triple-zeta basis on every atom moved 21 smaller cases' barriers by 1.2 kJ/mol (1.4%) on average, and by at most 4. The forces leave out the grid's response. Adding it, on a finer grid, moved 34 structures' free energies by 0.3 kJ/mol on average (0.4% of a typical barrier), and by at most 3.", "separate_reactants": {"about": "The zero of every level is the cluster alone at 1 mol/L, and the etchant together with its waters at 1 mol/L, each in the continuum. Its metal has taken up no more water there, so the other levels include any that it then binds.", "cluster": {"centre": "Hf6", "centre's_charge": 1.81, "centre's_neighbours": [{"atoms": "Hf6–N5", "group": "NH(Hf), which leaves", "length_ang": 2.059, "bond_order": 0.9, "charge": -1.08, "hydrogen_bonds_accepted": 0}, {"atoms": "Hf6–O7", "group": "OH", "length_ang": 1.986, "bond_order": 0.88, "charge": -0.89, "hydrogen_bonds_accepted": 0, "angle_from_the_leaving_atom": 102}, {"atoms": "Hf6–O8", "group": "OH", "length_ang": 2.0, "bond_order": 0.86, "charge": -0.87, "hydrogen_bonds_accepted": 0, "angle_from_the_leaving_atom": 110}, {"atoms": "Hf6–O9", "group": "OH", "length_ang": 2.008, "bond_order": 0.83, "charge": -0.89, "hydrogen_bonds_accepted": 0, "angle_from_the_leaving_atom": 111}], "highest_filled_eV": -9.522, "lowest_empty_eV": 0.523}, "etchant_with_its_waters": {"molecules": "HF + 3 H₂O", "highest_filled_eV": -11.694}}, "mechanism": "binding first: the metal takes a new group, beside its waters or in place of one, and the bond breaks afterwards", "lowest_path_found": [{"point": "the reactants' complex", "molecules": "Hf₂H₁₄NO₉⁺ + F⁻", "free_energy_at_25_C_kJ_per_mol": {"ωB97M-V": -158.5, "PBE0-D3(BJ)": -133.0, "r²SCAN-D4": -151.7, "LC-ωPBE-D3(BJ)": -160.6, "ωB97M-V in C-PCM": -177.8}, "energy_without_thermal_terms_by_ωB97M-V_kJ_per_mol": -245.6, "centre": "Hf6", "centre's_charge": 1.71, "centre's_neighbours": [{"atoms": "Hf6–N5", "group": "NH₂(Hf), which leaves", "length_ang": 2.347, "bond_order": 0.39, "charge": -0.98, "hydrogen_bonds_accepted": 0}, {"atoms": "Hf6–O7", "group": "OH", "length_ang": 2.029, "bond_order": 0.82, "charge": -0.88, "hydrogen_bonds_accepted": 0, "angle_from_the_leaving_atom": 167}, {"atoms": "Hf6–O8", "group": "OH", "length_ang": 2.002, "bond_order": 0.87, "charge": -0.85, "hydrogen_bonds_accepted": 0, "angle_from_the_leaving_atom": 87}, {"atoms": "Hf6–O9", "group": "OH₂", "length_ang": 2.293, "bond_order": 0.34, "charge": -0.73, "hydrogen_bonds_accepted": 0, "angle_from_the_leaving_atom": 78}, {"atoms": "Hf6–O12", "group": "OH", "length_ang": 2.008, "bond_order": 0.86, "charge": -0.86, "hydrogen_bonds_accepted": 0, "angle_from_the_leaving_atom": 93}, {"atoms": "Hf6–O13", "group": "OH₂", "length_ang": 2.301, "bond_order": 0.34, "charge": -0.73, "hydrogen_bonds_accepted": 0, "angle_from_the_leaving_atom": 85}]}, {"point": "saddle 1", "what": "Between the two ends of its descents, Hf6–F10 forms.", "unstable_mode_per_cm": "89i", "that_mode_mostly_changes": ["Hf6–F10"], "free_energy_at_25_C_kJ_per_mol": {"ωB97M-V": -141.3, "PBE0-D3(BJ)": -113.8, "r²SCAN-D4": -136.4, "LC-ωPBE-D3(BJ)": -142.2, "ωB97M-V in C-PCM": -166.0}, "energy_without_thermal_terms_by_ωB97M-V_kJ_per_mol": -223.4, "centre": "Hf6", "centre's_charge": 1.8, "centre's_neighbours": [{"atoms": "Hf6–N5", "group": "NH₂(Hf), which leaves", "length_ang": 2.211, "bond_order": 0.56, "charge": -0.99, "hydrogen_bonds_accepted": 0}, {"atoms": "Hf6–O7", "group": "OH", "length_ang": 2.009, "bond_order": 0.86, "charge": -0.88, "hydrogen_bonds_accepted": 0, "angle_from_the_leaving_atom": 101}, {"atoms": "Hf6–O8", "group": "OH", "length_ang": 2.004, "bond_order": 0.87, "charge": -0.86, "hydrogen_bonds_accepted": 0, "angle_from_the_leaving_atom": 126}, {"atoms": "Hf6–F10", "group": "F", "length_ang": 2.947, "bond_order": 0.09, "charge": -0.69, "hydrogen_bonds_accepted": 2, "angle_from_the_leaving_atom": 70}, {"atoms": "Hf6–O12", "group": "OH", "length_ang": 2.023, "bond_order": 0.76, "charge": -0.85, "hydrogen_bonds_accepted": 1, "angle_from_the_leaving_atom": 112}, {"atoms": "Hf6–O13", "group": "OH₂", "length_ang": 2.314, "bond_order": 0.33, "charge": -0.73, "hydrogen_bonds_accepted": 0, "angle_from_the_leaving_atom": 76}]}, {"point": "intermediate 1", "what": "an intermediate with the bond whole, and a new group other than water on the metal", "molecules": "Hf₂H₁₄NO₉F", "free_energy_at_25_C_kJ_per_mol": {"ωB97M-V": -219.7, "PBE0-D3(BJ)": -184.6, "r²SCAN-D4": -207.2, "LC-ωPBE-D3(BJ)": -221.7, "ωB97M-V in C-PCM": -265.1}, "energy_without_thermal_terms_by_ωB97M-V_kJ_per_mol": -291.3, "centre": "Hf6", "centre's_charge": 1.75, "centre's_neighbours": [{"atoms": "Hf6–N5", "group": "NH₂(Hf), which leaves", "length_ang": 2.261, "bond_order": 0.49, "charge": -1.01, "hydrogen_bonds_accepted": 0}, {"atoms": "Hf6–O7", "group": "OH", "length_ang": 2.001, "bond_order": 0.87, "charge": -0.86, "hydrogen_bonds_accepted": 0, "angle_from_the_leaving_atom": 95}, {"atoms": "Hf6–O8", "group": "OH₂", "length_ang": 2.273, "bond_order": 0.35, "charge": -0.74, "hydrogen_bonds_accepted": 0, "angle_from_the_leaving_atom": 85}, {"atoms": "Hf6–O9", "group": "OH₂", "length_ang": 2.269, "bond_order": 0.35, "charge": -0.73, "hydrogen_bonds_accepted": 0, "angle_from_the_leaving_atom": 79}, {"atoms": "Hf6–F10", "group": "F", "length_ang": 2.019, "bond_order": 0.64, "charge": -0.6, "hydrogen_bonds_accepted": 0, "angle_from_the_leaving_atom": 157}, {"atoms": "Hf6–O12", "group": "OH", "length_ang": 2.0, "bond_order": 0.87, "charge": -0.86, "hydrogen_bonds_accepted": 0, "angle_from_the_leaving_atom": 95}]}, {"point": "saddle 2", "what": "Between the two ends of its descents, Hf6–N5 breaks.", "unstable_mode_per_cm": "103i", "that_mode_mostly_changes": ["N5–Hf6"], "free_energy_at_25_C_kJ_per_mol": {"ωB97M-V": -154.3, "PBE0-D3(BJ)": -127.3, "r²SCAN-D4": -149.6, "LC-ωPBE-D3(BJ)": -153.7, "ωB97M-V in C-PCM": -182.8}, "energy_without_thermal_terms_by_ωB97M-V_kJ_per_mol": -230.7, "centre": "Hf6", "centre's_charge": 1.83, "centre's_neighbours": [{"atoms": "Hf6–N5", "group": "NH₂(Hf), which leaves", "length_ang": 3.399, "bond_order": 0.06, "charge": -0.98, "hydrogen_bonds_accepted": 0}, {"atoms": "Hf6–O7", "group": "OH", "length_ang": 2.068, "bond_order": 0.66, "charge": -0.86, "hydrogen_bonds_accepted": 1, "angle_from_the_leaving_atom": 71}, {"atoms": "Hf6–O8", "group": "OH₂", "length_ang": 2.228, "bond_order": 0.39, "charge": -0.74, "hydrogen_bonds_accepted": 0, "angle_from_the_leaving_atom": 86}, {"atoms": "Hf6–O9", "group": "OH", "length_ang": 2.006, "bond_order": 0.82, "charge": -0.89, "hydrogen_bonds_accepted": 0, "angle_from_the_leaving_atom": 65}, {"atoms": "Hf6–F10", "group": "F", "length_ang": 2.001, "bond_order": 0.66, "charge": -0.59, "hydrogen_bonds_accepted": 0, "angle_from_the_leaving_atom": 83}, {"atoms": "Hf6–O12", "group": "OH", "length_ang": 1.987, "bond_order": 0.9, "charge": -0.85, "hydrogen_bonds_accepted": 0, "angle_from_the_leaving_atom": 177}]}, {"point": "the products' complex", "molecules": "HfH₇O₅F + HfH₇NO₄", "free_energy_at_25_C_kJ_per_mol": {"ωB97M-V": -250.7, "PBE0-D3(BJ)": -222.7, "r²SCAN-D4": -243.8, "LC-ωPBE-D3(BJ)": -253.8, "ωB97M-V in C-PCM": -285.9}, "energy_without_thermal_terms_by_ωB97M-V_kJ_per_mol": -322.6, "centre": "Hf6", "centre's_charge": 1.72, "centre's_neighbours": [{"atoms": "Hf6–N5", "group": "NH₃(Hf), which leaves", "length_ang": 6.322, "bond_order": 0, "charge": -0.8, "hydrogen_bonds_accepted": 0}, {"atoms": "Hf6–O7", "group": "OH", "length_ang": 2.03, "bond_order": 0.79, "charge": -0.9, "hydrogen_bonds_accepted": 0}, {"atoms": "Hf6–O8", "group": "OH", "length_ang": 2.007, "bond_order": 0.83, "charge": -0.9, "hydrogen_bonds_accepted": 0}, {"atoms": "Hf6–O9", "group": "OH₂", "length_ang": 2.288, "bond_order": 0.34, "charge": -0.72, "hydrogen_bonds_accepted": 0}, {"atoms": "Hf6–F10", "group": "F", "length_ang": 2.037, "bond_order": 0.58, "charge": -0.63, "hydrogen_bonds_accepted": 0}, {"atoms": "Hf6–O12", "group": "OH₂", "length_ang": 2.325, "bond_order": 0.31, "charge": -0.73, "hydrogen_bonds_accepted": 0}, {"atoms": "Hf6–O13", "group": "OH", "length_ang": 2.029, "bond_order": 0.8, "charge": -0.9, "hydrogen_bonds_accepted": 0}]}], "barrier": {"at_25_C_kJ_per_mol": {"ωB97M-V": 65.4, "PBE0-D3(BJ)": 57.3, "r²SCAN-D4": 57.6, "LC-ωPBE-D3(BJ)": 68.0, "ωB97M-V in C-PCM": 82.3}, "range_over_the_methods_kJ_per_mol": 25.0, "that_range_as_percent_of_ωB97M-V's_barrier": 38, "by_ωB97M-V_it_runs": "from intermediate 1 to saddle 2", "its_parts_by_ωB97M-V_kJ_per_mol": {"energy_in_a_vacuum": 90.6, "the_continuum": -30.0, "zero_point_energy": 1.3, "thermal_enthalpy": -3.3, "minus_T_times_entropy": 6.9}, "the_same_rise_by_the_structures'_B3LYP-D4_kJ_per_mol": 53.6}, "rates": [{"celsius": 25, "barrier_by_ωB97M-V_kJ_per_mol": 65.4, "log10_of_the_rate_per_second_with_1_mol_per_L_of_etchant": {"ωB97M-V": 1.3, "PBE0-D3(BJ)": 2.7, "r²SCAN-D4": 2.7, "LC-ωPBE-D3(BJ)": 0.9, "ωB97M-V in C-PCM": -1.6}}, {"celsius": 80, "barrier_by_ωB97M-V_kJ_per_mol": 66.7, "log10_of_the_rate_per_second_with_1_mol_per_L_of_etchant": {"ωB97M-V": 3.0, "PBE0-D3(BJ)": 4.2, "r²SCAN-D4": 4.2, "LC-ωPBE-D3(BJ)": 2.6, "ωB97M-V in C-PCM": 0.5}}], "net_reaction": {"about": "That bond's reaction with the neutral reagent, between separate molecules in the continuum with no explicit water, each at 1 mol/L but for water, which is pure. Against eight measured equilibria, ωB97M-V's net reactions are 28 kJ/mol (109%) too favourable for the four in which HF replaces a borate's OH, and 6 (47%) off on average for the rest. Against the NBS tables (Wagman et al., J. Phys. Chem. Ref. Data 11, Suppl. 2, 1982), ωB97M-V in SMD hydrates a lone HF 14 kJ/mol (43%) too weakly, and a water 4 kJ/mol (16%) too strongly, which by itself makes the side with HF too high.", "smiles": "F + [OH][Hf]([OH])([OH])[NH][Hf]([OH])([OH])[OH] >> [NH2][Hf]([OH])([OH])[OH] + [OH][Hf]([OH])([OH])[F]", "free_energy_at_25_C_kJ_per_mol": {"ωB97M-V": -119.1, "PBE0-D3(BJ)": -113.5, "r²SCAN-D4": -119.6, "LC-ωPBE-D3(BJ)": -123.5, "CCSD(T)": -112.6, "ωB97M-V in C-PCM": -116.0}, "energy_without_thermal_terms_by_ωB97M-V_kJ_per_mol": -100.9}, "starts_in_the_search": 10996, "series": ["M(OH)₃–NHM(OH)₃, in which what changes is the element M", "Hf(OH)₃–NHHf(OH)₃ with each etchant"], "structures_ang": {"the separate cluster": ["O 2.232 0.226 0.651", "Hf 1.220 0.560 -1.059", "O 1.689 -0.784 -2.447", "O 1.539 2.410 -1.740", "N -0.755 0.407 -0.520", "Hf -1.513 -0.475 1.179", "O 0.118 -0.719 2.287", "O -2.917 0.690 1.996", "O -2.389 -2.227 0.737", "H 3.111 -0.177 0.692", "H 1.105 -1.421 -2.881", "H 1.781 2.649 -2.646", "H -1.417 0.943 -1.093", "H 0.967 -0.441 1.878", "H -2.789 1.306 2.732", "H -1.982 -2.946 0.234"], "the reactants' complex": ["O 3.546 -1.329 1.207", "Hf 1.898 -0.217 0.918", "O 2.063 1.585 -0.008", "O 1.561 0.415 2.737", "N -0.127 -1.048 0.739", "Hf -1.874 0.416 0.175", "O -3.193 1.664 -0.728", "O -1.248 1.555 1.697", "O -1.921 -1.074 -1.568", "F 0.215 -0.618 -2.836", "O 2.000 -1.117 -1.152", "O -3.255 -0.697 1.115", "O -0.339 1.373 -1.247", "H 4.085 -1.268 2.009", "H 2.204 2.390 0.512", "H 1.413 0.577 3.673", "H -0.426 -1.408 1.652", "H -2.956 2.330 -1.388", "H -0.451 1.398 2.229", "H -2.699 -1.002 -2.142", "H -0.160 -1.854 0.108", "H 1.297 -0.938 -1.870", "H 2.864 -1.149 -1.590", "H -3.834 -1.363 0.720", "H -1.106 -1.002 -2.165", "H 0.523 1.628 -0.820", "H -0.079 0.747 -1.977"], "saddle 1": ["O -2.746 1.167 2.027", "Hf -1.367 -0.085 1.261", "O -1.712 -1.565 2.549", "O -2.288 -0.889 -0.407", "N 0.570 -1.148 0.471", "Hf 1.684 -0.423 -1.296", "O 3.559 -0.366 -0.577", "O 2.309 -1.535 -2.842", "O -1.053 1.667 -0.249", "F 2.228 1.295 1.036", "O 0.243 0.989 2.294", "O 1.110 1.443 -1.826", "O -0.368 -1.078 -2.141", "H -2.853 2.118 1.896", "H -2.312 -1.602 3.306", "H -2.755 -1.732 -0.305", "H 0.246 -2.108 0.298", "H 3.596 0.218 0.205", "H 1.722 -2.013 -3.445", "H -1.825 1.849 -0.807", "H 1.219 -1.224 1.261", "H 1.175 1.163 1.742", "H -0.009 1.813 2.736", "H 1.698 2.207 -1.727", "H -0.264 1.663 -0.863", "H -0.613 -0.822 -3.043", "H -1.192 -1.003 -1.555"], "intermediate 1": ["O -1.302 -0.996 1.518", "Hf -1.490 -0.790 -0.520", "O 0.345 -1.556 -1.231", "O -2.360 -2.605 -0.841", "N -0.162 1.079 -0.185", "Hf 1.812 1.349 0.883", "O 1.455 3.228 1.470", "O 2.180 -0.828 0.340", "O 0.532 0.456 2.530", "F 3.269 0.957 2.225", "O -3.218 0.272 -0.537", "O 2.847 1.830 -0.760", "O -1.561 -0.165 -2.762", "H -1.767 -1.669 2.034", "H 0.377 -2.438 -1.625", "H -1.891 -3.443 -0.947", "H -0.002 1.467 -1.122", "H 1.081 3.595 2.281", "H 1.475 -1.210 -0.314", "H 0.993 0.020 3.263", "H -0.803 1.750 0.254", "H 2.244 -1.453 1.078", "H -3.685 0.715 -1.256", "H 3.277 1.255 -1.406", "H -0.219 -0.169 2.223", "H -1.013 -0.653 -3.398", "H -2.413 0.002 -3.196"], "saddle 2": ["O 1.199 0.648 3.132", "Hf 0.687 -0.553 1.589", "O 0.039 -1.831 -0.206", "O 1.982 -2.039 2.101", "N 1.789 0.486 0.142", "Hf -0.290 1.464 -2.364", "O -0.044 -0.586 -2.472", "O -1.954 0.841 -1.019", "O 0.092 2.859 -0.974", "F 1.427 1.708 -3.362", "O -0.773 -2.017 2.758", "O -1.522 2.107 -3.783", "O -1.183 0.374 1.324", "H 0.734 1.472 3.333", "H 0.000 -1.376 -1.117", "H 1.833 -2.821 2.646", "H 2.425 1.254 0.360", "H 0.652 -0.922 -3.056", "H -2.482 0.084 -1.316", "H 0.538 -2.653 -0.329", "H 2.067 0.097 -0.759", "H -1.710 -2.048 2.506", "H -0.505 -2.938 2.910", "H -2.011 2.943 -3.744", "H 0.604 2.544 -0.210", "H -1.674 0.643 -0.030", "H -1.920 0.259 1.939"], "the products' complex": ["O -0.996 -0.874 1.713", "Hf -1.900 -0.858 -0.073", "O -1.468 0.809 -1.160", "O -0.475 -1.982 -1.016", "N -3.524 0.560 0.946", "Hf 2.719 0.740 -0.031", "O 4.209 -0.146 1.026", "O 1.258 0.785 1.344", "O 1.080 1.197 -1.561", "F 3.743 0.539 -1.780", "O -3.467 -2.032 -0.443", "O 2.034 -1.426 -0.526", "O 3.197 2.694 0.236", "H -1.386 -0.993 2.589", "H -1.995 1.620 -1.179", "H -0.584 -2.404 -1.880", "H -4.010 0.088 1.715", "H 4.135 -0.379 1.961", "H 0.480 0.225 1.540", "H 0.090 1.065 -1.403", "H -3.110 1.408 1.344", "H -4.417 -1.861 -0.394", "H 2.348 -2.100 0.095", "H 1.066 -1.645 -0.720", "H 1.252 0.975 -2.488", "H -4.252 0.871 0.295", "H 3.974 3.122 -0.150"]}, "run_times": ["search by a learned potential (OrbMol-v2) plus a model of solvation (27 atoms): 817 s on 32 vCPUs (AMD EPYC).", "convergence of saddles, with the descents to their ends, by B3LYP-D4 in C-PCM water, in PySCF, 3 runs (27 atoms): 804 to 1,103 s each on 16 vCPUs (AMD EPYC, Intel Xeon).", "relaxation of the lowest candidates by B3LYP-D4 in C-PCM water, in PySCF, 6 runs (27 atoms): 218 to 982 s each on 16 vCPUs (AMD EPYC, Intel Xeon).", "search by a learned potential (OrbMol-v2) plus a model of solvation, 7 runs (10 to 27 atoms): 53 to 1,690 s each on 16 vCPUs (AMD EPYC, Intel Xeon).", "vibrations by B3LYP-D4 in C-PCM water, in PySCF, 5 runs (27 atoms): 643 to 923 s each on 32 vCPUs (AMD EPYC, Intel Xeon).", "def2-TZVPD single points in PySCF, in four functionals in SMD water, and in ωB97M-V also in C-PCM and a vacuum, 9 runs (27 atoms): 760 to 1,080 s each on 8 vCPUs (AMD EPYC, Intel Xeon).", "relaxation of the lowest candidates by B3LYP-D4 in C-PCM water, in PySCF (16 atoms): 346 s on 8 vCPUs (AMD EPYC).", "vibrations by B3LYP-D4 in C-PCM water, in PySCF (16 atoms): 328 s on 16 vCPUs (AMD EPYC).", "relaxation of the lowest candidates by B3LYP-D4 in C-PCM water, in PySCF, 9 runs (2 to 11 atoms): 12 to 279 s each on 4 vCPUs (AMD EPYC, Intel Xeon).", "vibrations by B3LYP-D4 in C-PCM water, in PySCF, 6 runs (2 to 11 atoms): 7 to 259 s each on 4 vCPUs (AMD EPYC, Intel Xeon).", "def2-TZVPD single points in PySCF, in four functionals in SMD water, and in ωB97M-V also in C-PCM and a vacuum, 7 runs (2 to 16 atoms): 11 to 563 s each on 4 vCPUs (AMD EPYC, Intel Xeon).", "search by a learned potential (OrbMol-v2) plus a model of solvation, 3 runs (2 to 10 atoms): 11 to 249 s each on 4 vCPUs (AMD EPYC)."]}